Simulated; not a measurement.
{"formula": "Ag3BiSb2S6", "space_group": "P-1", "property": "orbital make-up of the electronic states", "method": {"name": "r²SCAN, with Löwdin's projections of the states", "program": "our DFT code", "known_error": "In our tests on 61 crystals, our DFT code and VASP agreed within 0.05 eV on a centre and 1 point on a share nine times in ten, but another choice of orbitals often changes a share by 10 to 60% of itself, and typically moves a centre by 0.1 eV, or by 0.3 for an early metal's d and 0.7 for a metal's p."}, "notes": ["Our DFT code projects the states on free atoms' orbitals, made orthogonal by Löwdin's method, and our own script averages over energy, so counts and shares are approximate.", "A shell's centre is the mean energy of the middle 80% of its filled states, over all its element's atoms, and its marks are the means around their 10% and 90% points. Its count includes its share of the bonds, so a formally empty shell has one too.", "Energies are from the valence-band top, and states are counted down to −12 eV, or −17 for Bi 6s, Bi 6p, Sb 5s, Sb 5p and S 3p. A shell may have gaps between its marks, so its centre is a mean and needn't be a level. Weight in a distant band can pull a mark far out, and the centre too.", "The shares of the highest filled and the lowest empty state are means over any states that are degenerate with them. Those within 0.3 eV can differ, since a flatter band nearby can outweigh that state.", "The rest of the states lies in shells that aren't named, such as most elements' outer s, or in no orbital, as between the atoms. Most metals' empty p shells aren't projected on, so their neighbours' counts and shares take in part of that weight.", "These states are calculated without spin–orbit coupling, which would split Bi 6p and Sb 5p.", "The remaining notes are on the crystal's structure and ground state.", "r²SCAN puts Cu's and Ag's filled d levels too high, so such a compound's gap is typically 0.6 to 1.1 eV too narrow, and can close.", "With spin–orbit coupling a gap in r²SCAN is usually too narrow, so it needn't be nearer the real one than the gap without."], "caution": "The crystal's structure or ground state is in some doubt; see the notes after the results.", "structure": {"cell": {"a": 7.84, "b": 8.352, "c": 8.956, "alpha": 100.04, "beta": 104.15, "gamma": 90.11}, "sites": [["Ag", "2i", 0.0068, 0.243, 0.4992], ["Ag", "2i", 0.0989, 0.9199, 0.1414], ["Ag", "2i", 0.2901, 0.582, 0.8476], ["Bi", "2i", 0.4953, 0.7475, 0.4949], ["Sb", "2i", 0.172, 0.4187, 0.1722], ["Sb", "2i", 0.3615, 0.0849, 0.8332], ["S", "2i", 0.0229, 0.8008, 0.7991], ["S", "2i", 0.1446, 0.2966, 0.7965], ["S", "2i", 0.2401, 0.5213, 0.462], ["S", "2i", 0.2703, 0.9798, 0.5409], ["S", "2i", 0.3727, 0.7548, 0.1693], ["S", "2i", 0.4434, 0.2666, 0.1851]], "relaxed_in": "r²SCAN", "starting_structure": "a calculated one from the Open Quantum Materials Database"}, "values": {"filled_shells": {"Ag 4d": {"electrons_per_atom": 9.9, "centre_eV": -3.23, "lower_mark_eV": -4.4, "upper_mark_eV": -1.7}, "Bi 6s": {"electrons_per_atom": 2.0, "centre_eV": -10.43, "lower_mark_eV": -14.2, "upper_mark_eV": -3.5}, "Bi 6p": {"electrons_per_atom": 2.2, "centre_eV": null, "lower_mark_eV": null, "upper_mark_eV": -1.6}, "Sb 5s": {"electrons_per_atom": 1.8, "centre_eV": -8.62, "lower_mark_eV": -14.1, "upper_mark_eV": -1.9}, "Sb 5p": {"electrons_per_atom": 2.5, "centre_eV": null, "lower_mark_eV": null, "upper_mark_eV": -1.4}, "S 3p": {"electrons_per_atom": 4.7, "centre_eV": -3.02, "lower_mark_eV": -5.8, "upper_mark_eV": -0.8}}, "shares_within_0.3_eV_of_the_valence_band_top_percent": {"S 3p": 64, "Ag 4d": 23, "Bi 6s": 2, "Bi 6p": 2, "Sb 5p": 2, "Sb 5s": 1, "the rest": 5}, "shares_within_0.3_eV_of_the_conduction_band_bottom_percent": {"Sb 5p": 32, "Bi 6p": 21, "S 3p": 20, "Sb 5s": 2, "Ag 4d": 2, "the rest": 23}, "shares_of_the_highest_filled_state_percent": {"S 3p": 64, "Ag 4d": 25, "Bi 6s": 4, "Sb 5p": 1, "Bi 6p": 1, "the rest": 5}, "shares_of_the_lowest_empty_state_percent": {"Sb 5p": 32, "Bi 6p": 22, "S 3p": 15, "Sb 5s": 2, "Ag 4d": 1, "the rest": 27}}, "ground_state": {"method": "r²SCAN", "program": "our DFT code", "energy_above_hull_meV_per_atom": 7, "magnetic_order": "none"}, "notes_on_the_results": {"notes": ["Part of Bi 6p lies far down, among the s bands, which pull its lower mark down to −12.3 eV, and can pull its centre too, which comes out at −4.59 eV, so neither is given as a value.", "Part of Sb 5p lies far down, among the s bands, which pull its lower mark down to −12.5 eV, and can pull its centre too, which comes out at −4.58 eV, so neither is given as a value.", "The remaining notes are on the crystal's structure and ground state.", "The ground state's band edges weren't searched for again with spin–orbit coupling, so its gap with that may be too wide."]}, "run_times": {"this_property": ["Our DFT code, r²SCAN single point with density of states (24 atoms, 36 k-points, 392-point k-mesh for the density of states): 1.9 min on 16 vCPUs (AMD EPYC)."]}}